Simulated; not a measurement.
{"formula": "Cs2CaYbSb2", "space_group": "P-4m2", "property": "effective masses", "method": {"name": "r²SCAN+rVV10 without spin–orbit coupling or phonons, as the bare bands' conductivity masses, averaged over each edge's carriers at 300 K", "program": "The DFT code and BoltzTraP2 26.3.1"}, "notes": ["A carrier's mass is the harmonic mean over directions.", "The distance to the next band is the least at one k-point, among the states within 0.1 eV of the edge.", "Spin–orbit coupling on its heavy atoms can change the masses markedly.", "Values are capped at 50 mₑ. A heavier mass is only rough, and the interpolation's noise can make it far too light.", "Coordinates of k are in the reciprocal axes of the conventional cell.", "The remaining notes are on the crystal's structure and ground state.", "r²SCAN binds trivalent Yb too weakly, by about 0.6 eV for each Yb atom beyond its usual error, and divalent YbCl₂ by 0.4, in our tests against measurement.", "r²SCAN puts ytterbium's filled 4f states too high, so the real gap may be much wider than r²SCAN's.", "With spin–orbit coupling a gap in r²SCAN+rVV10 is usually too narrow, so it needn't be nearer the real one than the gap without."], "caution": "Some of these results are doubtful; see the notes after them.", "structure": {"cell": {"a": 5.371, "c": 8.762}, "sites": [["Cs", "2g", 0, 0.5, 0.3665], ["Ca", "1a", 0, 0, 0], ["Yb", "1b", 0.5, 0.5, 0], ["Sb", "2g", 0, 0.5, 0.813]], "relaxed_in": "r²SCAN+rVV10", "starting_structure": "a calculated one from the Open Quantum Materials Database"}, "values": {"electron_mass_mₑ": 0.41, "electron_masses_by_direction_mₑ": {"in the ab plane": 0.33, "along c": 0.78}, "electron_density_of_states_mass_mₑ": 0.43, "effective_density_of_conduction_states_at_300_K_per_cm3": 7e+18, "conduction_bottom_at": "Γ", "distance_to_the_next_conduction_band_eV": 0.3, "hole_mass_mₑ": "over 50", "hole_masses_by_direction_mₑ": {"in the ab plane": "over 50", "along c": "over 50"}, "hole_density_of_states_mass_mₑ": "over 50", "valence_top_at": "near k = (0.3, 0.3, 0.5)", "distance_to_the_next_valence_band_eV": 0.0}, "ground_state": {"method": "r²SCAN+rVV10", "program": "dft", "energy_above_hull_meV_per_atom": 1, "magnetic_order": "none"}, "notes_on_the_results": {"notes": ["Holes, whose edge lies at a point near k = (0.3, 0.3, 0.5): 220 mₑ in the ab plane and 830 along c, with a harmonic mean of 290. Their density-of-states mass, with all bands and valleys, is 78 mₑ. At the edge's own wavevector, the next band lies 0.02 eV lower. Among the states within 0.1 eV of the edge, that vertical distance falls to zero.", "HSE06 puts the valence top near k = (0.25, 0.25, 0.27), so the holes' masses may differ from these.", "The gap of these bands, 0.22 eV, is well under HSE06's, 1.98, so their edges may be other states than the real ones, or have other shapes.", "r²SCAN+rVV10 puts ytterbium's filled 4f states too high, so the holes here may be theirs where a real crystal's aren't.", "The remaining notes are on the crystal's structure and ground state.", "Spin–orbit coupling takes the ground state's density of states at the Fermi level from 0.00 to 6.94 per eV per atom."], "on_the_method": {"known_error": "We have no test on bands as narrow as its holes', whose masses depend strongly on the functional, and whose real carriers often hop as small polarons."}}, "run_times": {"this_property": ["r²SCAN+rVV10 single point with band energies, 3 runs (6 atoms, 96 k-points): from 11 s (bands at 1 k-point) to 19 s (bands at 30 k-points) on 4 vCPUs (Intel Xeon), summing to 48 s.", "r²SCAN+rVV10 single point with band energies, 4 runs (6 atoms, 96 k-points): from 5 s (bands at 119 k-points) to 31 s (bands at 320 k-points) on 16 vCPUs, summing to 87 s.", "BoltzTraP2, band interpolation and Boltzmann transport (6 atoms, 9 bands, 261 irreducible k-points): 10 s on 4 vCPUs (AMD EPYC).", "Together these used 27 vCPU-minutes."]}}